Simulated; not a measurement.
{"subject": "A step of wet etching: the Hf–O bond of Hf(OH)₃–OHf(OH)₃, attacked in water by NH₂OH, by its O, with 3 further water molecules", "context": "The cluster is a free molecule that stands for one site of HfO₂, with no lattice to hold it. A metal starts with at most four neighbours here, fewer than it has in many solids, and so may react far more easily than its film. Its levels include its uptake of water, which is taken to be fast, so they aren't like for like with a nonmetal's. It can take up only the case's own few waters, which it shares with any second metal, so it may still have too few. The etchant is met in hydroxylamine strippers. Clusters and etchants are crossed systematically, so this needn't be a workable etch, and one step's rate isn't a film's etch rate.", "cluster_smiles": "[OH][Hf]([OH])([OH])[O:2][Hf:1]([OH])([OH])[OH]", "etchant_smiles": "[OH:3]N", "numbered_atoms": "1 is the centre, 2 leaves it, and 3 or an atom like it attacks. Protons on N, O, S and halogens are free to move, so the names are of the starting forms.", "total_charge": 0, "method": {"search": "A learned potential (OrbMol-v2), with a correction for the solvent that we fitted to DFT, searched at random for the complexes, intermediates and saddles, with protons passing directly or by way of the other molecules. It kept only paths on which the named etchant breaks the named bond, though a water may bind the centre too, and which leave the cluster's other bonds whole. So an attack by another of the molecules, on another bond or on a capping group may be faster. It also left out structures with a further bridge to a metal, which can be much lower. Most of that search ran on a quicker network that we taught to copy the potential, which then refined the lowest. A second search tried more of the waters on each metal, and other ways of sharing them and their protons, at the minima and saddles of the likelier paths, and a third did so again at those that then seemed to decide the barrier. DFT converged those that seemed clearly lower, and ωB97M-V chose among them. B3LYP-D4 binds each of a metal's ligands about 10 kJ/mol more weakly than ωB97M-V. That, and its liking for H₃O⁺, were then allowed for in choosing those forms, the paths and the side wells. All structures are closed shells, so no path by way of radicals, or of the solid's own electrons and holes, was searched.", "structures_and_vibrations": "B3LYP-D4 in PySCF, in a C-PCM continuum of water with SMD's radii (but at least 2 Å for metals), then converged the lowest candidates, followed each saddle downhill to both its ends by relaxations in short steps, and gave the vibrations, by differences of its forces. Its basis is def2-SVP on H to F, and def2-TZVP on heavier atoms without the main groups' f functions, with diffuse functions on N, chalcogens and halogens. Every structure, vibration and energy here is from DFT or beyond. ", "energies": "Final energies are single points by PySCF, in the def2-TZVPD basis with density fitting, in SMD's continuum of water at 25 °C, with SMD18's radii for Br and I and at least 2 Å for each metal. Elements past Kr have def2's scalar-relativistic core potentials, and there is no other relativity, no spin–orbit coupling and no counterpoise correction. The second continuum is C-PCM, with 1.2 times the van der Waals radii (1.32 Å for H, and at least 2.4 Å for metals) and no surface tensions. The values in a vacuum are on the same structures. There most ions with two or more negative charges don't bind their last electrons, which only the basis holds in. CCSD(T) is a composite estimate of its basis limit in a vacuum, with ωB97M-V's solvation energy added: Hartree–Fock in quadruple zeta, MP2's correlation extrapolated from triple and quadruple zeta (both by PySCF), and Psi4's DLPNO-CCSD(T) less its local MP2 in triple zeta, with its normal cut-offs, but for a tight one on pairs and looser ones on triples. The bases are jun-cc-pV(n+d)Z for H, B to F and Al to Cl, cc-pwCVnZ for the d block, and aug-cc-pwCVnZ less its highest diffuse shell for the heavier p block, with core potentials from Cu on. The d block's outer cores and the heavier p block's d shells are correlated, and other cores are frozen. On 14 small reactions of ours, the local approximation was 0.014 eV (0.6% of their mean size) from canonical CCSD(T) on average, and at most 0.04 eV (3%), and bound every complex a little too weakly.", "charges_and_bond_orders": "Charges, Wiberg's bond orders (both in intrinsic atomic orbitals) and frontier levels are ωB97M-V's in SMD. Atoms are numbered by their lines in that point's own structure, and angles are in degrees.", "free_energies": "A free energy adds to each method's energy the zero-point and thermal terms of a rigid rotor and harmonic oscillator, with Grimme's free-rotor entropy for soft modes, at 1 mol/L. Each state is the lowest arrangement that was found for it, with no symmetry number or entropy of conformers, so values are for one bond. Changes of conformer and of hydrogen bonds, the moves of protons away from an intermediate's centre or within the reactants' and products' complexes, and a metal's uptake of water are all taken to be fast.", "barriers_and_rates": "The barrier is the largest rise in free energy along the path, from the separate reactants, their complex, or any intermediate that is reached before that rise's top. B3LYP-D4, with estimated thermal terms, judges which minima off the path are so reached. But where such a minimum seemed deep enough to raise the barrier, and its way in lay within about 30 kJ/mol of that top, ωB97M-V at 25 °C settles it for all methods. Every method's barrier is along the path that is lowest by ωB97M-V, which needn't be its own lowest. Rates are Eyring's, with no tunnelling or recrossing. The continuum is that of pure water at 25 °C at every temperature, which is a rough stand-in for a hot or concentrated bath, and its own entropy is counted in the energy. Bringing molecules together costs a gas's entropy here, so a barrier from the separate reactants probably grows too fast with temperature, by roughly 15 kJ/mol in 100 K, and these rates give no reliable activation energy."}, "known_errors": "These calculations missed their check against measurements, in every method. On 31 measured rates of molecules in water, ωB97M-V's barriers are 13 kJ/mol (17%) off on average, which is over a hundredfold in rate. It orders 49 of 53 clearly different pairs of molecules' rates rightly, but its differences are about as far off as the measured ones are large. Against 19 etch rates of Si, Ge and their compounds, each taken as one site's barrier, it's 27 kJ/mol (30%) off, and orders only 16 of 21 clear pairs rightly, so it doesn't predict selectivities. Its 22 activation energies are 30 kJ/mol (51%) too low on average. No molecule tested an oxidation, fluoride's attack on Si, or any bond of Si or Ge but Si–O, and nothing tested HfO₂, ZrO₂, a low-k film or any III–V compound but AlN. For metals, ωB97M-V's barriers are 15 kJ/mol (29%) too low on average for eight exchanges on dissolved Al and Ga. Against nine etch rates of metals' oxides they are 44 (54%) too low, and order only 8 of 14 clear pairs rightly. In our own tests, three new searches in place of the one, with an earlier and less thorough way of following them up, moved 102 barriers by 4 kJ/mol (6%) on average, 13 of them by over 10, and by at most 26. Converging and vibrating the structures again in a triple-zeta basis on every atom moved 21 smaller cases' barriers by 1.2 kJ/mol (1.4%) on average, and by at most 4. The forces leave out the grid's response. Adding it, on a finer grid, moved 34 structures' free energies by 0.3 kJ/mol on average (0.4% of a typical barrier), and by at most 3.", "separate_reactants": {"about": "The zero of every level is the cluster alone at 1 mol/L, and the etchant together with its waters at 1 mol/L, each in the continuum. Its metal has taken up no more water there, so the other levels include any that it then binds.", "cluster": {"centre": "Hf6", "centre's_charge": 1.86, "centre's_neighbours": [{"atoms": "Hf6–O5", "group": "O(Hf), which leaves", "length_ang": 1.968, "bond_order": 0.92, "charge": -0.86, "hydrogen_bonds_accepted": 0}, {"atoms": "Hf6–O7", "group": "OH", "length_ang": 1.984, "bond_order": 0.88, "charge": -0.87, "hydrogen_bonds_accepted": 0, "angle_from_the_leaving_atom": 113}, {"atoms": "Hf6–O8", "group": "OH", "length_ang": 2.009, "bond_order": 0.8, "charge": -0.87, "hydrogen_bonds_accepted": 1, "angle_from_the_leaving_atom": 103}, {"atoms": "Hf6–O9", "group": "OH", "length_ang": 1.998, "bond_order": 0.85, "charge": -0.88, "hydrogen_bonds_accepted": 0, "angle_from_the_leaving_atom": 109}], "highest_filled_eV": -10.87, "lowest_empty_eV": 0.514}, "etchant_with_its_waters": {"molecules": "H₃NO + 3 H₂O", "highest_filled_eV": -10.059}}, "mechanism": "binding first: the metal takes a new group, beside its waters or in place of one, and the bond breaks afterwards", "lowest_path_found": [{"point": "the reactants' complex", "molecules": "Hf₂H₁₂O₁₀ + H₃NO", "free_energy_at_25_C_kJ_per_mol": {"ωB97M-V": -88.3, "PBE0-D3(BJ)": -65.6, "r²SCAN-D4": -83.7, "LC-ωPBE-D3(BJ)": -84.9, "ωB97M-V in C-PCM": -129.8}, "energy_without_thermal_terms_by_ωB97M-V_kJ_per_mol": -166.3, "centre": "Hf6", "centre's_charge": 1.78, "centre's_neighbours": [{"atoms": "Hf6–O5", "group": "OH(Hf), which leaves", "length_ang": 2.192, "bond_order": 0.44, "charge": -0.82, "hydrogen_bonds_accepted": 0}, {"atoms": "Hf6–O7", "group": "OH", "length_ang": 2.028, "bond_order": 0.79, "charge": -0.91, "hydrogen_bonds_accepted": 0, "angle_from_the_leaving_atom": 83}, {"atoms": "Hf6–O8", "group": "OH", "length_ang": 2.056, "bond_order": 0.68, "charge": -0.86, "hydrogen_bonds_accepted": 1, "angle_from_the_leaving_atom": 84}, {"atoms": "Hf6–O9", "group": "OH", "length_ang": 2.051, "bond_order": 0.69, "charge": -0.87, "hydrogen_bonds_accepted": 1, "angle_from_the_leaving_atom": 84}, {"atoms": "Hf6–O14", "group": "OH", "length_ang": 1.969, "bond_order": 0.95, "charge": -0.82, "hydrogen_bonds_accepted": 0, "angle_from_the_leaving_atom": 180}]}, {"point": "saddle 1", "what": "Between the two ends of its descents, Hf6–O10 forms.", "unstable_mode_per_cm": "110i", "that_mode_mostly_changes": ["Hf6–O10"], "free_energy_at_25_C_kJ_per_mol": {"ωB97M-V": -69.3, "PBE0-D3(BJ)": -50.0, "r²SCAN-D4": -70.9, "LC-ωPBE-D3(BJ)": -69.8, "ωB97M-V in C-PCM": -102.0}, "energy_without_thermal_terms_by_ωB97M-V_kJ_per_mol": -147.1, "centre": "Hf6", "centre's_charge": 1.79, "centre's_neighbours": [{"atoms": "Hf6–O5", "group": "OH(Hf), which leaves", "length_ang": 2.146, "bond_order": 0.5, "charge": -0.82, "hydrogen_bonds_accepted": 0}, {"atoms": "Hf6–O7", "group": "OH", "length_ang": 2.001, "bond_order": 0.88, "charge": -0.86, "hydrogen_bonds_accepted": 0, "angle_from_the_leaving_atom": 118}, {"atoms": "Hf6–O8", "group": "OH", "length_ang": 2.088, "bond_order": 0.65, "charge": -0.91, "hydrogen_bonds_accepted": 1, "angle_from_the_leaving_atom": 81}, {"atoms": "Hf6–O9", "group": "OH", "length_ang": 2.107, "bond_order": 0.61, "charge": -0.85, "hydrogen_bonds_accepted": 1, "angle_from_the_leaving_atom": 82}, {"atoms": "Hf6–O10", "group": "O(N)", "length_ang": 3.206, "bond_order": 0.06, "charge": -0.67, "hydrogen_bonds_accepted": 2, "angle_from_the_leaving_atom": 75}, {"atoms": "Hf6–O14", "group": "OH", "length_ang": 2.014, "bond_order": 0.82, "charge": -0.91, "hydrogen_bonds_accepted": 0, "angle_from_the_leaving_atom": 135}], "other_imaginary_modes_counted_as_real_per_cm": ["36i"]}, {"point": "intermediate 1", "what": "an intermediate with the bond whole, and a new group other than water on the metal", "molecules": "Hf₂H₁₅NO₁₁", "free_energy_at_25_C_kJ_per_mol": {"ωB97M-V": -120.6, "PBE0-D3(BJ)": -91.2, "r²SCAN-D4": -114.3, "LC-ωPBE-D3(BJ)": -118.2, "ωB97M-V in C-PCM": -162.7}, "energy_without_thermal_terms_by_ωB97M-V_kJ_per_mol": -198.6, "centre": "Hf6", "centre's_charge": 1.71, "centre's_neighbours": [{"atoms": "Hf6–O5", "group": "OH(Hf), which leaves", "length_ang": 2.17, "bond_order": 0.47, "charge": -0.83, "hydrogen_bonds_accepted": 0}, {"atoms": "Hf6–O7", "group": "OH", "length_ang": 2.015, "bond_order": 0.84, "charge": -0.87, "hydrogen_bonds_accepted": 0, "angle_from_the_leaving_atom": 98}, {"atoms": "Hf6–O8", "group": "OH", "length_ang": 2.053, "bond_order": 0.73, "charge": -0.89, "hydrogen_bonds_accepted": 0, "angle_from_the_leaving_atom": 92}, {"atoms": "Hf6–O9", "group": "OH₂", "length_ang": 2.252, "bond_order": 0.38, "charge": -0.72, "hydrogen_bonds_accepted": 0, "angle_from_the_leaving_atom": 77}, {"atoms": "Hf6–O10", "group": "O(N)", "length_ang": 2.234, "bond_order": 0.41, "charge": -0.61, "hydrogen_bonds_accepted": 1, "angle_from_the_leaving_atom": 82}, {"atoms": "Hf6–O14", "group": "OH", "length_ang": 2.031, "bond_order": 0.8, "charge": -0.89, "hydrogen_bonds_accepted": 0, "angle_from_the_leaving_atom": 156}]}, {"point": "saddle 2", "what": "Between the two ends of its descents, Hf6–O5 breaks.", "unstable_mode_per_cm": "81i", "that_mode_mostly_changes": ["O5–Hf6"], "free_energy_at_25_C_kJ_per_mol": {"ωB97M-V": -64.0, "PBE0-D3(BJ)": -44.4, "r²SCAN-D4": -64.9, "LC-ωPBE-D3(BJ)": -65.2, "ωB97M-V in C-PCM": -98.1}, "energy_without_thermal_terms_by_ωB97M-V_kJ_per_mol": -137.3, "centre": "Hf6", "centre's_charge": 1.77, "centre's_neighbours": [{"atoms": "Hf6–O5", "group": "OH(Hf), which leaves", "length_ang": 3.356, "bond_order": 0.05, "charge": -0.86, "hydrogen_bonds_accepted": 1}, {"atoms": "Hf6–O7", "group": "OH", "length_ang": 2.064, "bond_order": 0.67, "charge": -0.85, "hydrogen_bonds_accepted": 1, "angle_from_the_leaving_atom": 74}, {"atoms": "Hf6–O8", "group": "OH", "length_ang": 2.025, "bond_order": 0.81, "charge": -0.89, "hydrogen_bonds_accepted": 0, "angle_from_the_leaving_atom": 86}, {"atoms": "Hf6–O9", "group": "OH", "length_ang": 1.995, "bond_order": 0.88, "charge": -0.86, "hydrogen_bonds_accepted": 0, "angle_from_the_leaving_atom": 172}, {"atoms": "Hf6–O10", "group": "O(N)", "length_ang": 2.137, "bond_order": 0.55, "charge": -0.63, "hydrogen_bonds_accepted": 0, "angle_from_the_leaving_atom": 65}, {"atoms": "Hf6–O14", "group": "OH", "length_ang": 2.101, "bond_order": 0.61, "charge": -0.86, "hydrogen_bonds_accepted": 1, "angle_from_the_leaving_atom": 75}]}, {"point": "the products' complex", "molecules": "HfH₈O₆ + HfH₇NO₅", "free_energy_at_25_C_kJ_per_mol": {"ωB97M-V": -85.3, "PBE0-D3(BJ)": -63.2, "r²SCAN-D4": -83.3, "LC-ωPBE-D3(BJ)": -84.1, "ωB97M-V in C-PCM": -131.1}, "energy_without_thermal_terms_by_ωB97M-V_kJ_per_mol": -150.9, "centre": "Hf6", "centre's_charge": 1.75, "centre's_neighbours": [{"atoms": "Hf6–O5", "group": "OH₂(Hf), which leaves", "length_ang": 3.844, "bond_order": 0, "charge": -0.72, "hydrogen_bonds_accepted": 0}, {"atoms": "Hf6–O7", "group": "OH", "length_ang": 2.014, "bond_order": 0.84, "charge": -0.87, "hydrogen_bonds_accepted": 0}, {"atoms": "Hf6–O8", "group": "OH", "length_ang": 2.044, "bond_order": 0.71, "charge": -0.85, "hydrogen_bonds_accepted": 1}, {"atoms": "Hf6–O9", "group": "OH", "length_ang": 2.057, "bond_order": 0.7, "charge": -0.84, "hydrogen_bonds_accepted": 1}, {"atoms": "Hf6–O10", "group": "O(N)", "length_ang": 2.064, "bond_order": 0.65, "charge": -0.62, "hydrogen_bonds_accepted": 0}, {"atoms": "Hf6–N11", "group": "NH₂(O)", "length_ang": 2.307, "bond_order": 0.33, "charge": -0.42, "hydrogen_bonds_accepted": 0}, {"atoms": "Hf6–O14", "group": "OH₂", "length_ang": 2.26, "bond_order": 0.36, "charge": -0.74, "hydrogen_bonds_accepted": 0}]}], "barrier": {"at_25_C_kJ_per_mol": {"ωB97M-V": 56.6, "PBE0-D3(BJ)": 46.8, "r²SCAN-D4": 49.4, "LC-ωPBE-D3(BJ)": 53.0, "ωB97M-V in C-PCM": 64.7}, "range_over_the_methods_kJ_per_mol": 17.9, "that_range_as_percent_of_ωB97M-V's_barrier": 32, "by_ωB97M-V_it_runs": "from intermediate 1 to saddle 2", "its_parts_by_ωB97M-V_kJ_per_mol": {"energy_in_a_vacuum": 95.6, "the_continuum": -34.3, "zero_point_energy": -3.3, "thermal_enthalpy": -0.5, "minus_T_times_entropy": -1.0}, "the_same_rise_by_the_structures'_B3LYP-D4_kJ_per_mol": 40.8}, "rates": [{"celsius": 25, "barrier_by_ωB97M-V_kJ_per_mol": 56.6, "log10_of_the_rate_per_second_with_1_mol_per_L_of_etchant": {"ωB97M-V": 2.9, "PBE0-D3(BJ)": 4.6, "r²SCAN-D4": 4.1, "LC-ωPBE-D3(BJ)": 3.5, "ωB97M-V in C-PCM": 1.5}}, {"celsius": 80, "barrier_by_ωB97M-V_kJ_per_mol": 56.6, "log10_of_the_rate_per_second_with_1_mol_per_L_of_etchant": {"ωB97M-V": 4.5, "PBE0-D3(BJ)": 5.9, "r²SCAN-D4": 5.6, "LC-ωPBE-D3(BJ)": 5.0, "ωB97M-V in C-PCM": 3.2}}], "other_minima": [{"point": "intermediate 2", "what": "an intermediate with the bond whole, and a new group other than water on the metal", "molecules": "Hf₂H₁₅NO₁₁", "free_energy_at_25_C_kJ_per_mol": {"ωB97M-V": -115.3, "PBE0-D3(BJ)": -86.1, "r²SCAN-D4": -105.3, "LC-ωPBE-D3(BJ)": -113.7, "ωB97M-V in C-PCM": -162.8}, "energy_without_thermal_terms_by_ωB97M-V_kJ_per_mol": -187.0, "centre": "Hf6", "centre's_charge": 1.7, "centre's_neighbours": [{"atoms": "Hf6–O5", "group": "OH(Hf), which leaves", "length_ang": 2.195, "bond_order": 0.45, "charge": -0.82, "hydrogen_bonds_accepted": 0}, {"atoms": "Hf6–O7", "group": "OH", "length_ang": 2.141, "bond_order": 0.52, "charge": -0.84, "hydrogen_bonds_accepted": 2, "angle_from_the_leaving_atom": 81}, {"atoms": "Hf6–O8", "group": "OH", "length_ang": 2.061, "bond_order": 0.69, "charge": -0.83, "hydrogen_bonds_accepted": 1, "angle_from_the_leaving_atom": 87}, {"atoms": "Hf6–O9", "group": "OH", "length_ang": 2.012, "bond_order": 0.84, "charge": -0.87, "hydrogen_bonds_accepted": 0, "angle_from_the_leaving_atom": 91}, {"atoms": "Hf6–N11", "group": "NH₂(O)", "length_ang": 2.448, "bond_order": 0.3, "charge": -0.41, "hydrogen_bonds_accepted": 0, "angle_from_the_leaving_atom": 82}, {"atoms": "Hf6–O14", "group": "OH", "length_ang": 2.023, "bond_order": 0.83, "charge": -0.88, "hydrogen_bonds_accepted": 0, "angle_from_the_leaving_atom": 170}]}], "ways_into_side_wells": [{"from": "the reactants' complex", "to": "intermediate 2", "point": "saddle 3", "what": "Between the two ends of its descents, Hf6–N11 forms.", "unstable_mode_per_cm": "69i", "that_mode_mostly_changes": ["Hf6–N11"], "free_energy_at_25_C_kJ_per_mol": {"ωB97M-V": -70.8, "PBE0-D3(BJ)": -44.7, "r²SCAN-D4": -63.3, "LC-ωPBE-D3(BJ)": -65.6, "ωB97M-V in C-PCM": -103.4}, "energy_without_thermal_terms_by_ωB97M-V_kJ_per_mol": -148.9, "centre": "Hf6", "centre's_charge": 1.79, "centre's_neighbours": [{"atoms": "Hf6–O5", "group": "OH(Hf), which leaves", "length_ang": 2.177, "bond_order": 0.46, "charge": -0.82, "hydrogen_bonds_accepted": 0}, {"atoms": "Hf6–O7", "group": "OH", "length_ang": 2.083, "bond_order": 0.61, "charge": -0.83, "hydrogen_bonds_accepted": 2, "angle_from_the_leaving_atom": 83}, {"atoms": "Hf6–O8", "group": "OH", "length_ang": 2.021, "bond_order": 0.83, "charge": -0.88, "hydrogen_bonds_accepted": 0, "angle_from_the_leaving_atom": 172}, {"atoms": "Hf6–O9", "group": "OH", "length_ang": 2.008, "bond_order": 0.84, "charge": -0.88, "hydrogen_bonds_accepted": 0, "angle_from_the_leaving_atom": 92}, {"atoms": "Hf6–N11", "group": "NH₂(O)", "length_ang": 3.45, "bond_order": 0.06, "charge": -0.46, "hydrogen_bonds_accepted": 0, "angle_from_the_leaving_atom": 64}, {"atoms": "Hf6–O14", "group": "OH", "length_ang": 2.046, "bond_order": 0.73, "charge": -0.84, "hydrogen_bonds_accepted": 1, "angle_from_the_leaving_atom": 82}], "other_imaginary_modes_counted_as_real_per_cm": ["42i"]}], "net_reaction": {"about": "That bond's reaction with the neutral reagent, between separate molecules in the continuum with no explicit water, each at 1 mol/L but for water, which is pure. Against eight measured equilibria, ωB97M-V's net reactions are 28 kJ/mol (109%) too favourable for the four in which HF replaces a borate's OH, and 6 (47%) off on average for the rest.", "smiles": "NO + [OH][Hf]([OH])([OH])[O][Hf]([OH])([OH])[OH] >> N[O][Hf]([OH])([OH])[OH] + [OH][Hf]([OH])([OH])[OH]", "free_energy_at_25_C_kJ_per_mol": {"ωB97M-V": -9.8, "PBE0-D3(BJ)": -10.5, "r²SCAN-D4": -13.6, "LC-ωPBE-D3(BJ)": -12.5, "CCSD(T)": -6.1, "ωB97M-V in C-PCM": -18.2}, "energy_without_thermal_terms_by_ωB97M-V_kJ_per_mol": 1.2}, "other_saddles_or_held_points": {"about": "These are the structures' own B3LYP-D4 energies, with no thermal terms, above the reactants' complex. None is on the paths above.", "list": [{"between": ["the products' complex", "an intermediate with the bond whole, and a new group other than water on the metal"], "is_a_saddle": true, "energy_kJ_per_mol": 44.0, "changing_bonds_ang": ["O–Hf 3.22"]}, {"between": ["intermediate 1", "an intermediate with the bond whole, and a new group other than water on the metal"], "is_a_saddle": true, "energy_kJ_per_mol": 69.8, "changing_bonds_ang": ["N–H 2.32"]}]}, "starts_in_the_search": 8604, "series": ["M(OH)₃–OM(OH)₃, in which what changes is the element M", "Hf(OH)₃ bound to a metal through O, in which what changes is the group that leaves", "Hf(OH)₃–OHf(OH)₃ with each etchant"], "structures_ang": {"the separate cluster": ["O -1.800 1.002 2.934", "Hf -0.548 -0.175 1.911", "O -1.511 -1.560 0.855", "O 0.728 -0.978 3.224", "O 0.408 0.819 0.498", "Hf 0.603 0.547 -1.441", "O 2.437 0.015 -1.981", "O -0.698 -0.933 -1.832", "O 0.066 2.229 -2.377", "H -2.575 1.449 2.565", "H -1.360 -1.530 -0.115", "H 1.362 -1.684 3.034", "H 3.184 -0.222 -1.414", "H -0.691 -1.492 -2.621", "H 0.396 2.512 -3.241"], "the reactants' complex": ["O 1.039 -1.026 0.733", "Hf -1.078 -1.560 0.217", "O -2.988 -1.800 -0.372", "O -1.274 -1.814 2.268", "O -0.511 -0.578 -1.632", "Hf 0.661 1.179 -2.219", "O 0.108 0.620 -4.088", "O -0.664 2.198 -1.023", "O 2.205 0.200 -1.289", "O -0.348 0.352 3.441", "N 1.024 0.383 3.037", "O -1.539 0.594 0.817", "O -0.526 -3.418 -0.289", "O 1.705 2.761 -2.754", "H 1.575 -0.562 0.025", "H -3.710 -1.158 -0.373", "H 3.043 0.663 -1.145", "H 0.387 1.154 -4.845", "H -0.515 3.132 -0.820", "H 1.141 -0.502 1.595", "H -0.984 -2.652 2.656", "H 1.581 0.109 3.854", "H -0.691 -0.529 3.096", "H -1.214 1.294 0.162", "H 2.203 3.529 -3.045", "H 0.345 -3.826 -0.203", "H -1.224 0.847 1.707", "H 1.233 1.372 2.872", "H -0.986 -0.961 -2.385"], "saddle 1": ["O 0.301 -0.821 -2.538", "Hf -0.844 0.704 -1.785", "O -1.987 2.024 -0.343", "O -2.430 0.524 -3.004", "O 0.698 0.860 -0.207", "Hf 0.807 0.389 1.884", "O 1.709 1.692 3.105", "O 2.529 -0.590 1.222", "O -1.032 1.417 1.908", "O 0.022 -2.376 0.464", "N 1.137 -2.381 -0.382", "O -1.689 -0.797 -0.359", "O -0.089 2.313 -2.728", "O 0.169 -1.131 3.041", "H 0.018 -1.295 -3.333", "H -1.656 1.854 0.627", "H -1.669 1.260 2.618", "H 2.655 1.634 3.301", "H 3.067 -1.043 1.887", "H -1.922 2.976 -0.509", "H -3.181 -0.082 -2.983", "H 0.907 -1.899 -1.289", "H 1.907 -1.843 0.087", "H -0.948 -1.500 -0.009", "H 0.037 -1.923 2.486", "H 0.586 2.931 -2.418", "H -2.130 -0.457 0.435", "H 1.446 -3.342 -0.574", "H 1.583 0.902 -0.603"], "intermediate 1": ["O 0.252 -1.155 -2.329", "Hf -0.736 0.633 -1.873", "O -1.654 2.073 -0.632", "O -2.350 0.366 -3.075", "O 0.810 0.772 -0.307", "Hf 0.985 0.212 1.782", "O 2.019 1.824 2.410", "O 2.707 -0.853 1.444", "O -0.926 1.400 1.720", "O 0.173 -1.713 0.992", "N 0.953 -2.348 0.024", "O -1.864 -0.822 -0.417", "O 0.267 1.830 -3.147", "O 0.337 -0.439 3.593", "H -0.166 -1.760 -2.959", "H -2.601 2.239 -0.746", "H -1.665 1.188 2.309", "H 2.971 1.977 2.440", "H 3.562 -0.426 1.304", "H -1.303 1.712 0.815", "H -3.113 -0.188 -2.864", "H 0.722 -1.967 -0.947", "H 1.950 -2.146 0.249", "H -1.187 -1.224 0.206", "H -0.257 -1.190 3.724", "H 0.155 2.787 -3.219", "H -2.510 -0.373 0.149", "H 0.789 -3.363 0.050", "H 1.679 0.955 -0.694"], "saddle 2": ["O 0.453 -3.734 -1.321", "Hf -0.218 -2.331 0.004", "O 1.748 -1.156 -0.228", "O -0.637 -1.185 -1.903", "O -0.946 -0.556 0.841", "Hf -0.192 2.491 -0.347", "O -0.805 1.385 -1.978", "O -2.089 3.004 0.141", "O 0.520 4.257 -0.943", "O 0.133 2.245 1.751", "N 0.591 1.042 2.275", "O -2.055 -3.171 0.259", "O 0.652 -3.101 1.662", "O 1.590 1.392 -0.517", "H 0.372 -3.744 -2.283", "H 2.427 -1.320 0.444", "H -0.015 5.064 -0.940", "H -1.685 1.587 -2.328", "H -2.625 2.860 0.931", "H -0.693 -0.168 -1.935", "H -0.221 -1.479 -2.727", "H 0.488 1.050 3.299", "H 1.586 0.894 2.049", "H -2.260 -4.038 -0.117", "H 2.380 1.757 -0.094", "H 1.585 -3.025 1.900", "H 1.694 -0.140 -0.346", "H 0.008 0.254 1.838", "H -1.784 -0.132 0.614"], "the products' complex": ["O -1.228 -2.421 2.868", "Hf -0.986 -0.426 2.489", "O 1.085 -0.994 1.688", "O -2.862 0.138 2.992", "O -1.645 -1.039 0.398", "Hf 0.933 0.150 -2.195", "O 0.869 -1.126 -3.751", "O -1.075 0.213 -1.818", "O 1.728 -1.154 -0.816", "O 2.287 1.419 -3.099", "N 1.062 2.066 -3.473", "O -0.513 1.371 1.484", "O -0.102 0.102 4.229", "O 1.037 1.630 -0.490", "H -0.700 -3.146 2.508", "H 1.831 -0.556 2.126", "H 1.977 -2.053 -1.075", "H 0.192 -1.798 -3.908", "H -1.642 0.980 -1.978", "H 1.328 -1.063 0.704", "H -3.629 0.067 2.408", "H 1.058 3.021 -3.101", "H -1.446 -0.541 -0.460", "H -1.189 2.063 1.470", "H 1.900 1.932 -0.170", "H 0.077 -0.510 4.956", "H 0.408 1.536 0.333", "H 1.005 2.112 -4.495", "H -1.763 -1.974 0.177"], "intermediate 2": ["O 1.561 3.377 1.799", "Hf 1.389 1.431 1.270", "O 0.135 2.223 -0.476", "O 3.012 1.325 0.074", "O 0.611 -0.461 0.528", "Hf -1.246 -1.332 -0.253", "O -1.030 0.279 -1.647", "O -2.219 -0.356 1.279", "O -0.820 -3.106 0.596", "O 0.627 -1.263 -2.962", "N 0.285 -2.205 -1.953", "O -0.638 1.408 2.287", "O 2.190 0.632 2.942", "O -2.855 -1.981 -1.293", "H 1.126 4.134 1.384", "H -0.349 1.494 -1.009", "H 3.196 0.589 -0.525", "H -1.827 0.515 -2.143", "H -3.168 -0.174 1.264", "H 0.603 2.783 -1.113", "H -0.243 -3.860 0.426", "H 1.166 -2.516 -1.533", "H -0.107 -3.023 -2.433", "H -1.332 0.752 1.929", "H -1.083 2.258 2.425", "H 3.062 0.219 2.997", "H 0.074 -0.479 -2.693", "H 1.210 -1.169 0.813", "H -3.329 -1.494 -1.980"], "saddle 3": ["O 2.006 3.073 1.414", "Hf 1.515 1.140 1.039", "O 0.070 2.078 -0.487", "O 2.706 0.674 -0.512", "O 0.347 -0.654 0.646", "Hf -1.630 -1.156 -0.116", "O -1.066 0.074 -1.698", "O -3.499 -1.356 -0.857", "O -1.307 -3.122 0.137", "O 1.289 -0.862 -2.535", "N 1.040 -2.184 -2.044", "O -0.309 1.401 2.385", "O 2.630 0.342 2.511", "O -2.228 -0.171 1.574", "H 1.628 3.848 0.979", "H -0.597 2.685 -0.131", "H 2.349 0.143 -1.252", "H -1.722 0.249 -2.389", "H -4.101 -0.675 -1.184", "H -0.428 1.387 -1.027", "H -0.629 -3.575 -0.386", "H 1.808 -2.388 -1.398", "H 1.177 -2.806 -2.846", "H -1.119 0.851 2.130", "H -0.614 2.304 2.558", "H 2.488 0.458 3.460", "H 0.436 -0.395 -2.329", "H 0.917 -1.437 0.673", "H -3.158 0.073 1.685"]}, "run_times": ["search by a learned potential (OrbMol-v2) plus a model of solvation (29 atoms): 1,020 s on 32 vCPUs (AMD EPYC).", "convergence of saddles, with the descents to their ends, by B3LYP-D4 in C-PCM water, in PySCF, 9 runs (29 atoms): 515 to 6,507 s each on 16 vCPUs (AMD EPYC, Intel Xeon).", "relaxation of the lowest candidates by B3LYP-D4 in C-PCM water, in PySCF, 6 runs (29 atoms): 510 to 1,070 s each on 16 vCPUs (AMD EPYC).", "search by a learned potential (OrbMol-v2) plus a model of solvation, 7 runs (5 to 29 atoms): 11 to 1,591 s each on 16 vCPUs (AMD EPYC, Intel Xeon).", "vibrations by B3LYP-D4 in C-PCM water, in PySCF, 9 runs (29 atoms): 1,102 to 1,617 s each on 32 vCPUs (AMD EPYC, Intel Xeon).", "def2-TZVPD single points in PySCF, in four functionals in SMD water, and in ωB97M-V also in C-PCM and a vacuum, 13 runs (29 atoms): 946 to 1,890 s each on 8 vCPUs (AMD EPYC, Intel Xeon).", "relaxation of the lowest candidates by B3LYP-D4 in C-PCM water, in PySCF (15 atoms): 427 s on 8 vCPUs (AMD EPYC).", "vibrations by B3LYP-D4 in C-PCM water, in PySCF (15 atoms): 311 s on 16 vCPUs (AMD EPYC).", "relaxation of the lowest candidates by B3LYP-D4 in C-PCM water, in PySCF, 6 runs (5 to 14 atoms): 19 to 281 s each on 4 vCPUs (AMD EPYC).", "vibrations by B3LYP-D4 in C-PCM water, in PySCF, 6 runs (5 to 14 atoms): 11 to 301 s each on 4 vCPUs (AMD EPYC, Intel Xeon).", "def2-TZVPD single points in PySCF, in four functionals in SMD water, and in ωB97M-V also in C-PCM and a vacuum, 7 runs (5 to 15 atoms): 28 to 422 s each on 4 vCPUs (AMD EPYC, Intel Xeon).", "search by a learned potential (OrbMol-v2) plus a model of solvation, 2 runs (5 to 9 atoms): 72 to 290 s each on 4 vCPUs (AMD EPYC)."]}